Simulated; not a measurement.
{"material": "HfO2 with Y on 6.25% of the cation sites and W on 3.12% of the cation sites, stress-free", "series": ["Fluorite oxides with 2 Y on cation sites and 1 W on cation sites, in a cell of 32 formula units, stress-free: the host changes", "HfO2 with 2 X on cation sites and 1 W on cation sites, in a cell of 32 formula units, stress-free: the element X changes", "HfO2 with 2n Y on cation sites and n W on cation sites, in a cell of 32 formula units, stress-free: the number n changes"], "method": "Plane-wave PAW DFT in our DFT code, with static nuclei, in a neutral periodic cell of 32 formula units, Hf29Y2WO64. Structures were searched with the learned potential PET-MAD, which also proposed the steps, and relaxed on r²SCAN+rVV10's forces at the k-point (¼, ¼, ¼). Values in r²SCAN, PBEsol and LDA are each relaxed again in that functional, on its own lattice, and HSE06's are single points on the r²SCAN+rVV10 structures. Energies, gaps and charges are taken on four k-points that include Γ, after a search for lower electronic states, which also tries spin in the main method, and in the others if the gap is narrow. A gap is between the last filled and the first empty level there, a defect's included. The smooth cutoff is centred at 570 eV, or 510 eV in HSE06. The cell's edges are free and its angles held, but for the monoclinic phase's own. The polar phase's long axis is a, its polar and spacer layers alternate along b, and its polar axis is c. Space groups are those of the pure oxides. Each phase was tested for a plateau by relaxing its atoms further, towards 0.001 eV/Å, and then its cell if they moved, and any fall of over 0.5 meV per formula unit was kept. The cations are in one fixed quasi-random arrangement. Coordinations are Hoppe's effective ones, with their weighted bond lengths. The search for the tetragonal phase leans against forms in which Hf and Zr lose their eighth bond, and of two searches for a sevenfold phase, one that keeps it whole is preferred to one that half collapses. Two cells' levels are lined up by the mean electrostatic potential at their O atoms. There is no vibrational, surface or interface energy.", "known_errors": ["The checks against measurements give mean differences, for r²SCAN+rVV10 unless another method is named. Our marks were set beforehand. A value's is in brackets, and changes between compositions or stresses have to be within 50% of their size, with 80% going the right way.", "The polar phase's lattice constants, against measured ones of HfO2 with Ce, Y or Zr and of ZrO2: 0.6% off on 16 values (mark 1%). This met our marks.", "The HSE06 gap, against a film of Hf0.5Zr0.5O2: 6% too high on 1 value (mark 10%). This met our marks.", "The tetragonal phase's energy over the monoclinic's at 0 K, against the heats of that change in hot HfO2 and ZrO2: 28% too high on 2 values (mark 30%); the change is 98% off. This missed our marks.", "Whether the dopants with which one lab found a high remanent polarisation (Y, La, Sr, Ba, Nd, Sm and Er) favour polar over monoclinic HfO2, at 6.25%, more than those with a low one (Al, Ga, In, Mg, Co and Ni): 42 of 42 pairs go the right way. This met our marks. The order within either group wasn't tested.", "Which way HfO2's phases move with more Y, Sr, Ba, Mg or Ce, against experiment: 5 of 6 go the right way. This met our marks. The wrong one is Mg's.", "Other dopants weren't checked, nor the effects of vacancies or strain.", "VASP's r²SCAN+rVV10 differs by 6% on 23 energies (of 36 meV per formula unit on average).", "In undoped crystals, on 33 energies (of 47 meV per formula unit on average), the differences from the RPA are 6% for r²SCAN+rVV10, 33% for r²SCAN, 13% for PBEsol, 35% for LDA and 50% for HSE06.", "A doped cell's stress-free phases are searched twice, the second time harder. So a lower form may remain.", "Another quasi-random arrangement of the dopants changed 84 energies between phases by 24% on average, and 28 meV per formula unit at most."], "doubts": ["Some of these results are doubtful; see the notes after them."], "energy_over_the_polar_phase_meV_per_formula_unit": {"monoclinic (P2₁/c)": {"r²SCAN+rVV10": -35.5, "r²SCAN": -52.3, "PBEsol": -52.3, "LDA": -41.1, "HSE06": -60.3, "methods_agree_on_the_sign": "yes"}, "antipolar orthorhombic (Pbca)": {"r²SCAN+rVV10": -19.7, "r²SCAN": -15.6, "PBEsol": -16.6, "LDA": -18.9, "HSE06": -12.6, "methods_agree_on_the_sign": "yes"}, "tetragonal (P4₂/nmc)": {"r²SCAN+rVV10": 50.2, "r²SCAN": 49.4, "PBEsol": 36.5, "LDA": 31.1, "HSE06": 43.7, "methods_agree_on_the_sign": "yes"}, "non-polar orthorhombic (Pbcn)": {"r²SCAN+rVV10": 63.1, "r²SCAN": 18.3, "PBEsol": 59.0, "LDA": 119.1, "HSE06": -6.6, "methods_agree_on_the_sign": "no"}}, "lowest_of_these": {"r²SCAN+rVV10": "monoclinic", "r²SCAN": "monoclinic", "PBEsol": "monoclinic", "LDA": "monoclinic", "HSE06": "monoclinic"}, "r²SCAN+rVV10_over_the_polar_phase_in_two_other_quasi_random_arrangements_searched_once_meV_per_formula_unit": [{"monoclinic": -38.4, "antipolar": -19.3, "tetragonal": 36.4, "Pbcn": 49.3}, {"monoclinic": -37.0, "antipolar": -16.6, "tetragonal": 48.4, "Pbcn": 46.3}], "changes": {"from": "HfO2, stress-free", "the monoclinic (P2₁/c) phase's energy over the polar phase's, in meV per formula unit": {"r²SCAN+rVV10": 8.7, "r²SCAN": 9.4, "PBEsol": 8.5, "LDA": 8.5, "HSE06": 9.0, "methods_agree_on_the_sign": "yes"}, "the antipolar orthorhombic (Pbca) phase's energy over the polar phase's, in meV per formula unit": {"r²SCAN+rVV10": 0.1, "r²SCAN": 0.4, "PBEsol": 0.1, "LDA": -0.3, "HSE06": 0.8, "methods_agree_on_the_sign": "too close to tell"}, "the tetragonal (P4₂/nmc) phase's energy over the polar phase's, in meV per formula unit": {"r²SCAN+rVV10": -31.1, "r²SCAN": -33.3, "PBEsol": -38.8, "LDA": -37.2, "HSE06": -33.5, "methods_agree_on_the_sign": "yes"}, "the non-polar orthorhombic (Pbcn) phase's energy over the polar phase's, in meV per formula unit": {"r²SCAN+rVV10": -2.8, "r²SCAN": -2.1, "PBEsol": -3.6, "LDA": -3.9, "HSE06": -2.5, "methods_agree_on_the_sign": "yes"}, "the polar phase's gap, in eV": {"r²SCAN+rVV10": -2.1, "r²SCAN": -2.08, "PBEsol": -1.86, "LDA": -1.88, "HSE06": -2.2, "methods_agree_on_the_sign": "yes"}, "the polar phase's last filled and first empty levels, in eV": {"HSE06": [0.05, -2.16]}}, "phases": {"polar orthorhombic (Pca2₁)": {"search": "PET-MAD relaxed 51 starts, of which 51 kept this phase, and r²SCAN+rVV10 refined 2.", "r²SCAN+rVV10": {"a_b_c_A": [5.244, 5.033, 5.059], "volume_per_cation_site_A3": 33.38, "by_element": {"Y": {"coordination": 6.7, "bond_A": 2.257, "bader_charge_e": 2.25}, "Hf": {"coordination": 6.7, "bond_A": 2.131, "bader_charge_e": 2.73}, "W": {"coordination": 6.3, "bond_A": 1.97, "bader_charge_e": 3.14}, "O": {"coordination": 3.3, "bond_A": 2.126, "bader_charge_e": -1.36}}, "mean_anion_shifts_from_fluorite_A": {"tetragonal_along_a": 0.351, "polar_along_c": 0.284, "antipolar_along_c": 0.283}, "rms_shift_from_the_pure_phase_A": 0.08}, "r²SCAN": {"a_b_c_A": [5.26, 5.046, 5.074]}, "PBEsol": {"a_b_c_A": [5.24, 5.033, 5.057]}, "LDA": {"a_b_c_A": [5.193, 4.992, 5.012]}, "gap_eV": {"r²SCAN+rVV10": 2.88, "r²SCAN": 2.9, "PBEsol": 2.52, "LDA": 2.49, "HSE06": 3.94}}, "monoclinic (P2₁/c)": {"search": "PET-MAD relaxed 51 starts, of which 51 kept this phase, and r²SCAN+rVV10 refined 2.", "r²SCAN+rVV10": {"a_b_c_A": [5.27, 5.103, 5.197], "angles_deg": [90.0, 90.0, 99.2], "volume_per_cation_site_A3": 34.5, "by_element": {"Y": {"coordination": 6.7, "bond_A": 2.246, "bader_charge_e": 2.24}, "Hf": {"coordination": 6.7, "bond_A": 2.126, "bader_charge_e": 2.72}, "W": {"coordination": 6.2, "bond_A": 1.966, "bader_charge_e": 3.13}, "O": {"coordination": 3.4, "bond_A": 2.125, "bader_charge_e": -1.35}}}, "r²SCAN": {"a_b_c_A": [5.309, 5.128, 5.193], "angles_deg": [90.0, 90.0, 99.4]}, "PBEsol": {"a_b_c_A": [5.281, 5.11, 5.188], "angles_deg": [90.0, 90.0, 99.5]}, "LDA": {"a_b_c_A": [5.222, 5.061, 5.154], "angles_deg": [90.0, 90.0, 99.5]}, "gap_eV": {"r²SCAN+rVV10": 2.8, "r²SCAN": 2.79, "PBEsol": 2.42, "LDA": 2.42, "HSE06": 3.83}, "last_filled_and_first_empty_levels'_shifts_from_the_polar_phase_eV": {"HSE06": [0.03, -0.07]}}, "antipolar orthorhombic (Pbca)": {"search": "PET-MAD relaxed 51 starts, of which 51 kept this phase, and r²SCAN+rVV10 refined 2.", "r²SCAN+rVV10": {"a_b_c_A": [5.229, 5.006, 5.062], "volume_per_cation_site_A3": 33.13, "by_element": {"Y": {"coordination": 6.9, "bond_A": 2.262, "bader_charge_e": 2.25}, "Hf": {"coordination": 6.8, "bond_A": 2.133, "bader_charge_e": 2.73}, "W": {"coordination": 6.6, "bond_A": 1.982, "bader_charge_e": 3.15}, "O": {"coordination": 3.4, "bond_A": 2.128, "bader_charge_e": -1.36}}}, "r²SCAN": {"a_b_c_A": [5.239, 5.022, 5.077]}, "PBEsol": {"a_b_c_A": [5.227, 5.006, 5.06]}, "LDA": {"a_b_c_A": [5.185, 4.963, 5.015]}, "gap_eV": {"r²SCAN+rVV10": 2.95, "r²SCAN": 2.94, "PBEsol": 2.58, "LDA": 2.58, "HSE06": 4.0}, "last_filled_and_first_empty_levels'_shifts_from_the_polar_phase_eV": {"HSE06": [-0.13, -0.06]}}, "tetragonal (P4₂/nmc)": {"search": "PET-MAD relaxed 75 starts, of which 75 kept this phase, and r²SCAN+rVV10 refined 8.", "r²SCAN+rVV10": {"a_b_c_A": [5.191, 5.077, 5.068], "volume_per_cation_site_A3": 33.39, "by_element": {"Y": {"coordination": 7.8, "bond_A": 2.309, "bader_charge_e": 2.27}, "Hf": {"coordination": 6.6, "bond_A": 2.134, "bader_charge_e": 2.74}, "W": {"coordination": 4.4, "bond_A": 1.835, "bader_charge_e": 3.1}, "O": {"coordination": 3.2, "bond_A": 2.124, "bader_charge_e": -1.36}}, "rms_shift_from_the_pure_phase_A": 0.2, "share_of_Hf_and_Zr_with_eight_bonds_of_those_that_vacancies_allow": 0.72}, "r²SCAN": {"a_b_c_A": [5.223, 5.086, 5.081]}, "PBEsol": {"a_b_c_A": [5.115, 5.105, 5.089]}, "LDA": {"a_b_c_A": [5.068, 5.063, 5.044]}, "gap_eV": {"r²SCAN+rVV10": 3.28, "r²SCAN": 3.29, "PBEsol": 2.85, "LDA": 2.85, "HSE06": 4.36}, "last_filled_and_first_empty_levels'_shifts_from_the_polar_phase_eV": {"HSE06": [-0.13, 0.3]}}, "non-polar orthorhombic (Pbcn)": {"search": "PET-MAD relaxed 51 starts, of which 51 kept this phase, and r²SCAN+rVV10 refined 2.", "r²SCAN+rVV10": {"a_b_c_A": [5.722, 4.921, 5.214], "volume_per_cation_site_A3": 36.71, "by_element": {"Y": {"coordination": 5.8, "bond_A": 2.22, "bader_charge_e": 2.26}, "Hf": {"coordination": 5.8, "bond_A": 2.079, "bader_charge_e": 2.74}, "W": {"coordination": 5.6, "bond_A": 1.915, "bader_charge_e": 3.17}, "O": {"coordination": 2.8, "bond_A": 2.074, "bader_charge_e": -1.36}}}, "r²SCAN": {"a_b_c_A": [5.753, 4.923, 5.234]}, "PBEsol": {"a_b_c_A": [5.725, 4.923, 5.211]}, "LDA": {"a_b_c_A": [5.644, 4.904, 5.154]}, "gap_eV": {"r²SCAN+rVV10": 3.45, "r²SCAN": 3.45, "PBEsol": 3.09, "LDA": 3.09, "HSE06": 4.53}, "last_filled_and_first_empty_levels'_shifts_from_the_polar_phase_eV": {"HSE06": [-0.35, 0.24]}}}, "r²SCAN+rVV10_structure_of_the_polar_phase": {"cell_A": [[10.487, 0.0, 0.0], [0.0, 10.067, 0.0], [0.0, 0.0, 10.117]], "fractional_positions": {"Y": "0.0126 0.0073 0.9996; 0.5128 0.5041 0.5021", "Hf": "0.0169 0.0089 0.5004; 0.9837 0.2417 0.2518; 0.9851 0.2414 0.7486; 0.0153 0.5088 0.9985; 0.0141 0.5097 0.5003; 0.9804 0.7442 0.2538; 0.9816 0.7414 0.7494; 0.2336 0.0096 0.2492; 0.2338 0.0093 0.7485; 0.2632 0.2388 0.9933; 0.2684 0.2377 0.4983; 0.2344 0.5102 0.7505; 0.2707 0.7449 0.9978; 0.2641 0.7441 0.5038; 0.5170 0.0100 0.0008; 0.5166 0.0053 0.5006; 0.4890 0.2384 0.2534; 0.4841 0.2399 0.7511; 0.5177 0.5071 0.9990; 0.4858 0.7429 0.2491; 0.4853 0.7408 0.7494; 0.7352 0.0102 0.2503; 0.7340 0.0093 0.7503; 0.7673 0.2426 0.0015; 0.7683 0.2413 0.5015; 0.7329 0.5102 0.2502; 0.7337 0.5083 0.7505; 0.7667 0.7401 0.9975; 0.7633 0.7402 0.5004", "W": "0.2324 0.5112 0.2486", "O": "0.1363 0.1553 0.1299; 0.1192 0.1455 0.3756; 0.1325 0.1439 0.6229; 0.1253 0.1531 0.8693; 0.0717 0.4210 0.1917; 0.1906 0.4158 0.4163; 0.0703 0.4095 0.6763; 0.1844 0.4126 0.9330; 0.1455 0.6374 0.1312; 0.1154 0.6412 0.3720; 0.1312 0.6449 0.6243; 0.1170 0.6450 0.8775; 0.0722 0.9056 0.1907; 0.1850 0.9114 0.4331; 0.0665 0.9098 0.6803; 0.1911 0.9072 0.9241; 0.3824 0.1165 0.1249; 0.3681 0.0955 0.3746; 0.3827 0.1068 0.6233; 0.3688 0.1023 0.8746; 0.3095 0.3607 0.1878; 0.4308 0.3246 0.4257; 0.3185 0.3430 0.6761; 0.4312 0.3387 0.9334; 0.3796 0.5990 0.1299; 0.3502 0.6056 0.3650; 0.3759 0.6112 0.6292; 0.3692 0.6053 0.8772; 0.3208 0.8432 0.1764; 0.4360 0.8319 0.4326; 0.3189 0.8434 0.6790; 0.4389 0.8373 0.9329; 0.6342 0.1451 0.1255; 0.6178 0.1420 0.3746; 0.6336 0.1449 0.6246; 0.6152 0.1456 0.8765; 0.5644 0.4087 0.1810; 0.6908 0.4039 0.4226; 0.5704 0.4072 0.6952; 0.6854 0.4122 0.9361; 0.6306 0.6444 0.1234; 0.6206 0.6505 0.3707; 0.6353 0.6481 0.6294; 0.6186 0.6451 0.8755; 0.5661 0.9126 0.1829; 0.6852 0.9120 0.4327; 0.5654 0.9119 0.6820; 0.6846 0.9127 0.9326; 0.8777 0.1121 0.1316; 0.8694 0.1061 0.3763; 0.8848 0.1042 0.6253; 0.8613 0.1142 0.8705; 0.8239 0.3477 0.1782; 0.9405 0.3377 0.4331; 0.8198 0.3415 0.6786; 0.9385 0.3391 0.9324; 0.8869 0.6096 0.1243; 0.8664 0.6039 0.3755; 0.8827 0.6049 0.6238; 0.8683 0.5973 0.8747; 0.8170 0.8422 0.1785; 0.9335 0.8382 0.4317; 0.8158 0.8406 0.6799; 0.9288 0.8286 0.9241"}}, "notes_on_the_results": {"doubts": ["Of the Hf and Zr that could have eight bonds in the tetragonal cell, fewer keep them in PBEsol (38%) and LDA (41%) than in r²SCAN+rVV10 (72%). So that cell has distorted there, and part of the difference between the functionals is one of structure."]}, "run_times": ["one phase's search with PET-MAD, and its r²SCAN+rVV10 relaxations in our DFT code, 20 runs (96 atoms): 132 to 1,542 s each on 8 vCPUs (AMD EPYC 9755, Intel Xeon).", "tighter r²SCAN+rVV10 relaxations of the phases in our DFT code, 15 runs (96 atoms): 57 to 116 s each on 8 vCPUs (AMD EPYC 9755).", "r²SCAN+rVV10 single points in our DFT code, with a search for lower electronic states and Bader charges (96 atoms): 2,164 s on 8 vCPUs (AMD EPYC 9755).", "the phases, bands and saddle relaxed again in r²SCAN, in our DFT code, with steps from PET-MAD (96 atoms): 2,591 s on 8 vCPUs (AMD EPYC 9755).", "tighter r²SCAN relaxations of the phases in our DFT code (96 atoms): 332 s on 8 vCPUs (AMD EPYC 9755).", "r²SCAN single points in our DFT code, with a search for lower electronic states (96 atoms): 886 s on 8 vCPUs (AMD EPYC 9755).", "the phases, bands and saddle relaxed again in PBEsol, in our DFT code, with steps from PET-MAD (96 atoms): 1,556 s on 8 vCPUs (AMD EPYC 9755).", "tighter PBEsol relaxations of the phases in our DFT code (96 atoms): 595 s on 8 vCPUs (AMD EPYC 9755).", "PBEsol single points in our DFT code, with a search for lower electronic states (96 atoms): 239 s on 8 vCPUs (AMD EPYC 9755).", "the phases, bands and saddle relaxed again in LDA, in our DFT code, with steps from PET-MAD (96 atoms): 2,096 s on 8 vCPUs (AMD EPYC 9755).", "tighter LDA relaxations of the phases in our DFT code (96 atoms): 238 s on 8 vCPUs (AMD EPYC 9755).", "LDA single points in our DFT code, with a search for lower electronic states (96 atoms): 216 s on 8 vCPUs (AMD EPYC 9755).", "HSE06 single points in our DFT code, with a search for lower electronic states, 2 runs (96 atoms): 82 to 104 s each on one H100.", "r²SCAN+rVV10 single points in our DFT code, with a search for lower electronic states, 3 runs (96 atoms): 304 to 425 s each on 8 vCPUs (AMD EPYC 9755)."]}